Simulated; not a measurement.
{"formula": "AgCdGaTe3", "space_group": "Cm", "property": "Raman spectrum", "method": {"name": "harmonic modes at Γ, from force constants by displacements in r²SCAN+rVV10, and Born charges and Raman tensors by perturbation theory in r²SCAN, with Placzek's formula for a powder's areas at 532 nm and 300 K, off resonance", "program": "The DFT code, with our own scripts for the modes, their symmetries and their areas", "known_error": "In our tests on 40 insulators, half of 110 measured Raman lines were met within 1.4%, and nine in ten within 7%."}, "notes": ["Strongest means of largest area. Widths aren't calculated, and a narrow line may stand taller.", "Only a few kinds of bond are examined in naming a mode's motion, so it may also stretch others.", "The values leave out spin–orbit coupling.", "The remaining notes are on the crystal's structure and ground state.", "The ground state's two gaps alone don't show whether spin–orbit coupling has inverted the bands.", "r²SCAN+rVV10 puts Cu's and Ag's filled d levels too high, so such a compound's gap is typically 0.6 to 1.1 eV too narrow, and can close.", "With spin–orbit coupling a gap in r²SCAN+rVV10 is usually too narrow, unless the bands are inverted, so it needn't be nearer the real one than the gap without."], "caution": "Some of these results are doubtful; see the notes after them.", "values": {"lines_allowed_by_symmetry": 15, "strongest_line_cm-1": null, "strongest_line_percent_of_area": null, "strongest_line_efficiency_1e-9_per_cm_per_sr": null, "total_efficiency_1e-9_per_cm_per_sr": null, "lines": [{"frequency_cm-1": 25, "symmetry": "A″", "area_percent_of_strongest": null, "kinetic_energy_and_motion": "Te 43%, Ag 34%, Cd 21%"}, {"frequency_cm-1": 48, "symmetry": "A″", "area_percent_of_strongest": null, "kinetic_energy_and_motion": "Te 50%, Ga 28%, Cd 18%"}, {"frequency_cm-1": 52, "symmetry": "A′", "area_percent_of_strongest": null, "kinetic_energy_and_motion": "Ag 39%, Te 32%, Cd 23%"}, {"frequency_cm-1": 58, "symmetry": "A′", "area_percent_of_strongest": null, "kinetic_energy_and_motion": "Te 37%, Ag 26%, Cd 25%"}, {"frequency_cm-1": 105, "symmetry": "A′", "area_percent_of_strongest": null, "kinetic_energy_and_motion": "Te 51%, Ag 27%, Cd 18%"}, {"frequency_cm-1": 114, "symmetry": "A′", "area_percent_of_strongest": null, "kinetic_energy_and_motion": "Ag 37%, Te 30%, Cd 22%; stretches Ag–Te"}, {"frequency_cm-1": 122, "symmetry": "A′", "area_percent_of_strongest": null, "kinetic_energy_and_motion": "Te 68%, Ag 25%; stretches Ag–Te"}, {"frequency_cm-1": 139, "symmetry": "A′", "area_percent_of_strongest": null, "kinetic_energy_and_motion": "Te 95%"}, {"frequency_cm-1": 140, "symmetry": "A″", "area_percent_of_strongest": null, "kinetic_energy_and_motion": "Te 53%, Ag 43%; stretches Ag–Te"}, {"frequency_cm-1": 146, "symmetry": "A″", "area_percent_of_strongest": null, "kinetic_energy_and_motion": "Te 56%, Cd 42%"}, {"frequency_cm-1": 148, "symmetry": "A′", "area_percent_of_strongest": null, "kinetic_energy_and_motion": "Te 59%, Cd 32%"}, {"frequency_cm-1": 155, "symmetry": "A′", "area_percent_of_strongest": null, "kinetic_energy_and_motion": "Te 54%, Cd 41%"}, {"frequency_cm-1": 157, "symmetry": "A″", "area_percent_of_strongest": null, "kinetic_energy_and_motion": "Ga 60%, Te 40%; stretches Ga–Te"}, {"frequency_cm-1": 204, "symmetry": "A′", "area_percent_of_strongest": null, "kinetic_energy_and_motion": "Ga 69%, Te 30%; stretches Ga–Te"}, {"frequency_cm-1": 221, "symmetry": "A′", "area_percent_of_strongest": null, "kinetic_energy_and_motion": "Ga 70%, Te 30%; stretches Ga–Te"}], "optical_modes_by_where_symmetry_allows_them": {"Raman and infrared": "10A′ + 5A″"}, "mean_electronic_permittivity": null}, "structure": {"cell": {"a": 14.825, "b": 4.427, "c": 6.43, "beta": 115.76}, "sites": [["Ag", "2a", 0, 0, 0], ["Cd", "2a", 0.3273, 0, 0.3238], ["Ga", "2a", 0.6592, 0, 0.6402], ["Te", "2a", 0.1593, 0, 0.8831], ["Te", "2a", 0.5006, 0, 0.2534], ["Te", "2a", 0.8247, 0, 0.59]], "relaxed_in": "r²SCAN+rVV10", "starting_structure": "a calculated one, made by putting other elements into a structure from the Materials Project or the Crystallography Open Database and relaxing it with the learned potential PET-OMat"}, "ground_state": {"method": "r²SCAN+rVV10", "program": "dft", "energy_above_hull_meV_per_atom": 22, "magnetic_order": "none"}, "notes_on_the_results": {"notes": ["In r²SCAN+rVV10 the crystal has almost no gap, so any laser would be in resonance.", "In r²SCAN+rVV10 the least direct gap is only 0.30 eV, just under our limit of 0.3 eV, below which the response to a field may not be converged.", "In r²SCAN+rVV10 the least direct gap is only 0.30 eV, under our limit of 0.7 eV, below which a response of third order depends strongly on the gap, and may not be converged. So the lines' areas, the permittivity and any longitudinal frequency are unsettled, and nothing that rests on them counts as a value.", "Its lines under 50 cm⁻¹ aren't counted among the strongest, in the shares or in the efficiencies. They lie close to the laser's own line, and their areas go nearly as the inverse square of an unsure frequency. As calculated, and in percent of the strongest line above 50 cm⁻¹, those areas are 30 at 25 and 8 at 48 cm⁻¹.", "By the unsettled areas, the line of largest area above 50 cm⁻¹, at 204 cm⁻¹ and of symmetry A′, has an efficiency of 13052 × 10⁻⁹ per cm and steradian, and 32% of the area of all the transverse lines above 50 cm⁻¹. Together, they have 40927 × 10⁻⁹ per cm and steradian.", "In the vibration at 204 cm⁻¹, with the largest move of an atom taken as 0.1 Å, the first-order changes of length include −0.07 to +0.12 Å for Ga–Te (2.57 to 2.71 Å long, and changing most at 2.61) and −0.02 to +0.02 Å for Ag–Te (2.75 to 2.78 Å long, and changing most at 2.78).", "For the three strongest lines above 50 cm⁻¹ by the unsettled areas, the sites with at least 15% of the kinetic energy are: Ga (69%) and Te3 (20%) in the A′ line at 204 cm⁻¹; Ga (70%) and Te2 (24%) in the A′ line at 221 cm⁻¹; Te1 (51%), Te3 (26%) and Te2 (18%) in the A′ line at 139 cm⁻¹. An element's sites are numbered in the structure's order.", "With a least direct gap of only 0.30 eV in r²SCAN+rVV10, the Raman strengths are rough, and in our test a gap of 1.2 eV gave ZnO the wrong strongest line. They grow fast as a gap narrows, so any error in the gap shows in them, and a laser of 2.33 eV that is near the real gap, or above it, gives other strengths, by resonance.", "Polar modes are given at their transverse frequencies, with only the Raman area that is scattered within about 15 cm⁻¹ of those. Their longitudinal and oblique waves scatter at other frequencies, up to 230 cm⁻¹, and are left out of the lines, the total and the shares.", "A separate calculation of its harmonic spectrum, by frozen waves, found no imaginary mode at its own wavevectors."]}, "run_times": {"this_property": ["r²SCAN+rVV10 finite-difference Γ-point phonons with their ground state (6 atoms, 192 k-points): 5.5 min on 4 vCPUs (Intel Xeon 6975P-C).", "r²SCAN+rVV10 finite-difference Γ-point phonons with their ground state (6 atoms, 972 k-points): 8.3 min on 16 vCPUs (AMD EPYC).", "r²SCAN DFPT permittivity and Born charges with their ground state (6 atoms, 192 k-points, further k-points of its own for the field's response): 4.8 min on 4 vCPUs (Intel Xeon 6975P-C).", "r²SCAN DFPT Raman tensors and χ⁽²⁾ with their ground state (6 atoms, 100 k-points, 1,183-point k-mesh for the density and further k-points of its own for the field's response): 20 min on 16 vCPUs (AMD EPYC).", "Together these used 8.3 vCPU-hours."]}}